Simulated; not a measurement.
{"formula": "W5O11(PO4)2", "space_group": "P2_1", "property": "electric field gradients and quadrupole couplings", "method": {"name": "r²SCAN+U (U = 3 eV on W)", "program": "dft", "known_error": "In our tests on 74 crystals, none a known magnet or with a U, 83 quadrupole couplings lay typically 10% from the measured ones, but small ones can be far off, and in four salts with nearly degenerate d orbitals Fe's Mössbauer splittings were mostly 1.6 to 3 times too large."}, "notes": ["The gradients are for atoms at rest. Vzz is the tensor's principal value of largest size. A coupling is the size of eQVzz/h, for the isotope's tabulated quadrupole moment Q (Stone, IAEA, INDC(NDS)-0833, 2021). A site's number counts its element's sites in the structure's order.", "Spin–orbit coupling is left out, which can move the gradients at and beside W. In our tests it moved some heavy elements' by next to nothing, and Bi's in Bi₂Se₃ by over half.", "The gradients are those of the magnetic state, whose order, uneven filling of the orbitals or slight distortion can give a site a gradient or an asymmetry that the structure's symmetry forbids. Where it makes a site's atoms differ, the largest is given. An NQR line leaves out the hyperfine field of that order, which would split it.", "The remaining notes are on the crystal's structure and ground state.", "The magnetic orders were compared without spin–orbit coupling, which is strong on W, and can change which is lowest.", "r²SCAN+U can choose the wrong magnetic order, or give one to a crystal that really has none.", "A U can give moments to a compound with one d electron that really has none, as it does the metal SrVO₃, and VO₂, whose ions really pair."], "caution": "Some of these results are doubtful; see the notes after them.", "structure": {"cell": {"a": 6.596, "b": 5.308, "c": 20.656, "beta": 96.08}, "sites": [["W", "2a", 0.0277, 0, 0.1112], ["W", "2a", 0.0397, 0.4858, 0.6084], ["W", "2a", 0.3222, 0.9972, 0.9647], ["W", "2a", 0.3505, 0.9841, 0.5376], ["W", "2a", 0.3888, 0.497, 0.1834], ["P", "2a", 0.2477, 0.4752, 0.3407], ["P", "2a", 0.2891, 0.5072, 0.765], ["O", "2a", 0.1129, 0.4986, 0.8077], ["O", "2a", 0.1123, 0.6901, 0.3595], ["O", "2a", 0.1227, 0.7766, 0.9194], ["O", "2a", 0.1477, 0.2189, 0.3489], ["O", "2a", 0.1468, 0.9872, 0.4652], ["O", "2a", 0.1624, 0.2766, 0.9277], ["O", "2a", 0.1774, 0.9989, 0.0399], ["O", "2a", 0.1794, 0.7585, 0.5827], ["O", "2a", 0.1951, 0.7202, 0.15], ["O", "2a", 0.2022, 0.4758, 0.6939], ["O", "2a", 0.2126, 0.2641, 0.5745], ["O", "2a", 0.2323, 0.2246, 0.1584], ["O", "2a", 0.2817, 0.5072, 0.2693], ["O", "2a", 0.3967, 0.7621, 0.772], ["O", "2a", 0.4367, 0.2908, 0.7823], ["O", "2a", 0.4533, 0.4846, 0.3824], ["O", "2a", 0.47, 0.9953, 0.8873], ["O", "2a", 0.4792, 0.719, 0.9959], ["O", "2a", 0.4834, 0.7081, 0.5038]], "relaxed_in": "r²SCAN+U (U = 3 eV on W)", "starting_structure": "a measured one from the Crystallography Open Database"}, "values": {"sites": {"W1": {"Vzz_1e21_V_per_m2": 10.0, "asymmetry": 0.27}, "W2": {"Vzz_1e21_V_per_m2": 5.89, "asymmetry": 0.6}, "W3": {"Vzz_1e21_V_per_m2": 10.9, "asymmetry": 0.25}, "W4": {"Vzz_1e21_V_per_m2": 12.4, "asymmetry": 0.3}, "W5": {"Vzz_1e21_V_per_m2": -8.17, "asymmetry": 0.88}, "P1": {"Vzz_1e21_V_per_m2": 0.35, "asymmetry": 0.57}, "P2": {"Vzz_1e21_V_per_m2": -0.45, "asymmetry": 0.24}, "O1": {"Vzz_1e21_V_per_m2": 10.9, "asymmetry": 0.06, "Vzz_axis": "towards a neighbouring P", "isotope": "17O", "quadrupole_coupling_size_MHz": 6.77, "highest_NQR_line_MHz": 2.03}, "O2": {"Vzz_1e21_V_per_m2": 11.0, "asymmetry": 0.07, "Vzz_axis": "towards a neighbouring P", "isotope": "17O", "quadrupole_coupling_size_MHz": 6.81, "highest_NQR_line_MHz": 2.04}, "O3": {"Vzz_1e21_V_per_m2": 2.96, "asymmetry": 0.25, "Vzz_axis": "towards a neighbouring W", "isotope": "17O", "quadrupole_coupling_size_MHz": 1.83, "highest_NQR_line_MHz": 0.543}, "O4": {"Vzz_1e21_V_per_m2": 10.8, "asymmetry": 0.1, "Vzz_axis": "towards a neighbouring P", "isotope": "17O", "quadrupole_coupling_size_MHz": 6.66, "highest_NQR_line_MHz": 1.99}, "O5": {"Vzz_1e21_V_per_m2": 3.93, "asymmetry": 0.07, "Vzz_axis": "towards a neighbouring W", "isotope": "17O", "quadrupole_coupling_size_MHz": 2.43, "highest_NQR_line_MHz": 0.729}, "O6": {"Vzz_1e21_V_per_m2": 2.88, "asymmetry": 0.15, "Vzz_axis": "towards a neighbouring W", "isotope": "17O", "quadrupole_coupling_size_MHz": 1.78, "highest_NQR_line_MHz": 0.533}, "O7": {"Vzz_1e21_V_per_m2": 3.6, "asymmetry": 0.05, "Vzz_axis": "towards a neighbouring W", "isotope": "17O", "quadrupole_coupling_size_MHz": 2.23, "highest_NQR_line_MHz": 0.669}, "O8": {"Vzz_1e21_V_per_m2": 3.2, "asymmetry": 0.29, "Vzz_axis": "towards a neighbouring W", "isotope": "17O", "quadrupole_coupling_size_MHz": 1.98, "highest_NQR_line_MHz": 0.585}, "O9": {"Vzz_1e21_V_per_m2": 3.59, "asymmetry": 0.13, "Vzz_axis": "towards a neighbouring W", "isotope": "17O", "quadrupole_coupling_size_MHz": 2.22, "highest_NQR_line_MHz": 0.664}, "O10": {"Vzz_1e21_V_per_m2": 11.1, "asymmetry": 0.05, "Vzz_axis": "towards a neighbouring P", "isotope": "17O", "quadrupole_coupling_size_MHz": 6.86, "highest_NQR_line_MHz": 2.06}, "O11": {"Vzz_1e21_V_per_m2": 3.13, "asymmetry": 0.3, "Vzz_axis": "towards a neighbouring W", "isotope": "17O", "quadrupole_coupling_size_MHz": 1.94, "highest_NQR_line_MHz": 0.572}, "O12": {"Vzz_1e21_V_per_m2": 3.65, "asymmetry": 0.1, "Vzz_axis": "towards a neighbouring W", "isotope": "17O", "quadrupole_coupling_size_MHz": 2.26, "highest_NQR_line_MHz": 0.676}, "O13": {"Vzz_1e21_V_per_m2": 10.9, "asymmetry": 0.07, "Vzz_axis": "towards a neighbouring P", "isotope": "17O", "quadrupole_coupling_size_MHz": 6.77, "highest_NQR_line_MHz": 2.03}, "O14": {"Vzz_1e21_V_per_m2": 11.0, "asymmetry": 0.12, "Vzz_axis": "towards a neighbouring P", "isotope": "17O", "quadrupole_coupling_size_MHz": 6.78, "highest_NQR_line_MHz": 2.03}, "O15": {"Vzz_1e21_V_per_m2": 11.2, "asymmetry": 0.09, "Vzz_axis": "towards a neighbouring P", "isotope": "17O", "quadrupole_coupling_size_MHz": 6.91, "highest_NQR_line_MHz": 2.07}, "O16": {"Vzz_1e21_V_per_m2": 10.9, "asymmetry": 0.07, "Vzz_axis": "towards a neighbouring P", "isotope": "17O", "quadrupole_coupling_size_MHz": 6.72, "highest_NQR_line_MHz": 2.01}, "O17": {"Vzz_1e21_V_per_m2": 3.93, "asymmetry": 0.04, "Vzz_axis": "towards a neighbouring W", "isotope": "17O", "quadrupole_coupling_size_MHz": 2.43, "highest_NQR_line_MHz": 0.73}, "O18": {"Vzz_1e21_V_per_m2": 2.71, "asymmetry": 0.15, "Vzz_axis": "towards a neighbouring W", "isotope": "17O", "quadrupole_coupling_size_MHz": 1.68, "highest_NQR_line_MHz": 0.501}, "O19": {"Vzz_1e21_V_per_m2": 2.65, "asymmetry": 0.52, "Vzz_axis": "towards a neighbouring W", "isotope": "17O", "quadrupole_coupling_size_MHz": 1.64, "highest_NQR_line_MHz": 0.469}}}, "ground_state": {"method": "r²SCAN+U", "program": "dft", "energy_above_hull_meV_per_atom": 0, "magnetic_order": "ferrimagnetic", "kind_of_order_is_decided_in_this_method": false}, "notes_on_the_results": {"notes": ["By Löwdin's projections, O10's p orbital along the axis of Vzz holds 1.54 electrons, and the two across it 1.78 each on average; O15's p orbital along the axis of Vzz holds 1.54 electrons, and the two across it 1.79 each on average; O2's p orbital along the axis of Vzz holds 1.54 electrons, and the two across it 1.78 each on average. These counts move charge from anions to cations, so they compare only between sites with like neighbours, and to about 0.03 electron. In our tests such counts followed large changes of a gradient, but not always those of about 10%.", "At W1, W2, W3, W4, W5, P1 and P2, a coarser mesh of k-points may change the gradient by up to a quarter, or by 0.04 × 10²¹ V/m² where it is small.", "We haven't compared a gradient at W1, W2, W3, W4 and W5 with measurement, so the known error doesn't cover it.", "Where the asymmetry is near 1, Vzz's sign and axis say little.", "The remaining notes are on the crystal's structure and ground state.", "The magnetic order is undecided, since the lowest states are too close to rank with confidence.", "The electrons with a U may settle in several states, and this is the lowest that a search found in this cell.", "The ground state's Fermi level lies about 1.0 eV above a gap of about 1.3 eV, with 4 electrons between them for every 52 atoms.", "The crystal comes out as a metal with its U, which suits insulators: a U favours moments, and an order of charges or orbitals that would open a gap can be missed."]}, "run_times": {"this_property": ["r²SCAN+U single point with electric field gradients, 2 runs (52 atoms, spin-polarised): 6.0 min (140 k-points) and 6.0 min (84 k-points) on 16 vCPUs (AMD EPYC).", "r²SCAN+U single point (52 atoms, 120 k-points, spin-polarised): 6.5 min on 16 vCPUs (AMD EPYC).", "Together these used 4.9 vCPU-hours."]}}